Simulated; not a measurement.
{"formula": "TiW3", "space_group": "Fm-3m", "property": "surface energy and work function", "of": {"face": "(1 0 0)", "terminations": ["2 W, with TiW at 1.58 Å beneath it as cut", "TiW, with 2 W at 1.58 Å beneath it as cut"]}, "method": {"name": "r²SCAN on a slab", "program": "dft", "known_error": "In our r²SCAN tests, work functions were 0.2 eV too low on average and up to 0.7 (37 faces of 16 crystals), and five elements' mean surface energies within 21% of measurement; compounds' are untested."}, "notes": ["The surface stress is rough: in our test on one face of a metal, it went from 0.8 to 1.9 N/m with the mesh and the thickness.", "The cut breaks 30.0 Ti–W (2.74 to 3.16 Å) and 30.0 W–W (2.74 to 3.16 Å) bonds per nm², for the two new faces together.", "The slab's two sides differ, so its energy and stress are their means, and any pair of numbers is in the order of the terminations.", "The slab is bare and stoichiometric. A learned potential (PET-OMat) chose its cut and starting positions, from which r²SCAN relaxed it, with its middle held. A reconstruction may have been missed, and no other thickness was tried.", "The values leave out spin–orbit coupling."], "caution": "The crystal's structure or ground state is in some doubt; see the notes after the results.", "values": {"mean_surface_energy_J_per_m2": 3.73, "work_function_eV": [4.11, 3.83], "mean_tensile_surface_stress_averaged_over_directions_N_per_m": 1.5, "outer_atoms_move_out_from_slab_middle_A": [{"W": -0.17}, {"Ti": -0.02, "W": -0.21}]}, "structure": {"cell": {"a": 6.32}, "sites": [["Ti", "4a", 0, 0, 0], ["W", "4b", 0.5, 0.5, 0.5], ["W", "8c", 0.25, 0.25, 0.25]], "relaxed_in": "r²SCAN", "starting_structure": "an ordered model of a disordered alloy, made by putting other elements into a structure from the Materials Project or the Crystallography Open Database and relaxing it with the learned potential PET-OMat", "slab": {"atoms": 20, "thickness_A": 15.8, "surface_cell": {"a": 4.47, "b": 4.47, "gamma": 90.0}}}, "ground_state": {"method": "r²SCAN", "program": "dft", "energy_above_hull_meV_per_atom": 35, "magnetic_order": "none"}, "notes_on_the_results": {"notes": ["The remaining notes are on the crystal's structure and ground state.", "Another structure of this formula, one built by analogy with a form of TiMo₃, in space group Immm, lies 12 meV per atom below the crystal."]}, "run_times": {"this_property": ["The learned potential PET-OMat, first guess at the structure, which DFT may not use (4 atoms): 12 s on 4 vCPUs (AMD EPYC).", "The learned potential PET-OMat, screening and relaxations of candidate slabs, 3 runs (at most 112 atoms): from 23 s (1 face) to 57 s (8 faces) on 16 vCPUs, summing to 1.8 min.", "r²SCAN relaxation in a fixed cell, 4 runs (cell with vacuum): from 14 s (16 atoms, 81 k-points, 5 steps) to 40 s (28 atoms, 54 k-points, 7 steps) on 16 vCPUs (AMD EPYC), summing to 1.9 min.", "r²SCAN single point, 5 runs: from 14 s (16 atoms, 169 k-points, cell with vacuum) to 34 s (28 atoms, 117 k-points, cell with vacuum) on 16 vCPUs (AMD EPYC), summing to 2.0 min.", "r²SCAN single point, 3 runs (4 atoms): from 24 s (3,042 k-points) to 50 s (3,510 k-points) on 4 vCPUs (AMD EPYC), summing to 1.7 min.", "Together these used 98 vCPU-minutes.", "These runs were for 4 cuts of its faces together."]}}